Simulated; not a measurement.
{"formula": "Ca2CoIrN2", "space_group": "Pmmm", "property": "orbital make-up of the electronic states", "method": {"name": "r²SCAN, with Löwdin's projections of the states", "program": "our DFT code", "known_error": "In our tests on 61 crystals, our DFT code and VASP agreed within 0.05 eV on a centre and 1 point on a share nine times in ten, but another choice of orbitals often changes a share by 10 to 60% of itself, and typically moves a centre by 0.1 eV, or by 0.3 for an early metal's d and 0.7 for a metal's p."}, "notes": ["Our DFT code projects the states on free atoms' orbitals, made orthogonal by Löwdin's method, and our own script averages over energy, so counts and shares are approximate.", "A shell's centre is the mean energy of the middle 80% of its filled states, over all its element's atoms, and its marks are the means around their 10% and 90% points. Its count includes its share of the bonds, so a formally empty shell has one too.", "What a shell has below the lowest energy that is counted, as in the 2s bands of N, O and F, is left out, so its count can be short.", "Energies are from the Fermi level, and states are counted down to −12 eV. A shell may have gaps between its marks, so its centre is a mean and needn't be a level. Weight in a distant band can pull a mark far out, and the centre too.", "Densities of states are of both spins, and are converged to about 5%, except beside narrow peaks and in dips. Those at the Fermi level are averaged over about 0.1 eV, so beside a steep edge they take in its tail.", "The rest of the states lies in shells that aren't named, such as most elements' outer s, or in no orbital, as between the atoms. Most metals' empty p shells aren't projected on, so their neighbours' counts and shares take in part of that weight.", "The empty d shell of Ca is projected on for the shares, and not for the counts.", "The d shell of Ca is wide enough to take in part of the neighbours' states, so its weight at the Fermi level can be too high.", "These states are calculated without spin–orbit coupling, which would split Ir 5d.", "The remaining notes are on the crystal's structure and ground state.", "r²SCAN can give a metal moments that are too large, or that the real one lacks, and can choose the wrong order."], "caution": "The crystal's structure or ground state is in some doubt; see the notes after the results.", "values": {"filled_shells": {"Co 3d": {"electrons_per_atom": 7.6, "centre_eV": -2.14, "lower_mark_eV": -5.0, "upper_mark_eV": -0.5}, "Ir 5d": {"electrons_per_atom": 7.7, "centre_eV": -2.72, "lower_mark_eV": -6.2, "upper_mark_eV": -0.9}, "N 2p": {"electrons_per_atom": 4.4, "centre_eV": -4.56, "lower_mark_eV": -6.9, "upper_mark_eV": -1.9}}, "states_at_the_fermi_level_per_eV_per_atom": 0.21, "mean_states_per_eV_per_atom_in_ranges_from_the_fermi_level": {"−1.5 to 0 eV": 0.59, "−0.3 to 0 eV": 0.56, "0 to 0.3 eV": 0.13, "0 to 1.5 eV": 0.31}, "shares_at_the_fermi_level_percent": {"Co 3d": 49, "Ir 5d": 25, "N 2p": 10, "Ca 3d": 8, "the rest": 7}, "states_at_the_fermi_level_per_eV_per_atom_of_its_element": {"Ca 3d": 0.047, "Co 3d": 0.61, "Ir 5d": 0.31, "N 2p": 0.064}}, "structure": {"cell": {"a": 3.564, "b": 3.71, "c": 7.14}, "sites": [["Ca", "2q", 0, 0, 0.2455], ["Co", "1f", 0.5, 0.5, 0], ["Ir", "1h", 0.5, 0.5, 0.5], ["N", "1d", 0.5, 0, 0.5], ["N", "1e", 0, 0.5, 0]], "relaxed_in": "r²SCAN", "starting_structure": "a calculated one from the Open Quantum Materials Database"}, "ground_state": {"method": "r²SCAN", "program": "our DFT code", "energy_above_hull_meV_per_atom": 1, "magnetic_order": "antiferromagnetic"}, "notes_on_the_results": {"notes": ["Within 1.5 eV of the Fermi level the density of states, per eV and atom and averaged over about 0.1 eV, is highest (1.02) at −0.75 eV. It stays above half of that from −0.88 to −0.63 eV. Within 1.5 eV of the Fermi level it is lowest (0.12) at +0.10 eV.", "The remaining notes are on the crystal's structure and ground state.", "Without a U, r²SCAN may turn an insulating nitride with moments into a metal: in our tests HSE06 opened a gap of over 0.3 eV in 12 of 40 such metals.", "Spin–orbit coupling takes the ground state's density of states at the Fermi level from 0.21 to 0.16 per eV per atom."]}, "run_times": {"this_property": ["Our DFT code, r²SCAN single point with density of states, 2 runs (12 atoms, 8×8×8 k-mesh, 14×14×14 k-mesh for the density of states, spin-polarised): 50 to 61 s each on 16 vCPUs (AMD EPYC).", "Of these, the runs added for the analysis of the shells (methods run: r²SCAN) used 13 vCPU-minutes.", "Of these, the runs added for the analysis of the Fermi level (methods run: r²SCAN) used 16 vCPU-minutes.", "A calculation may also rest on runs that weren't added for it."]}}